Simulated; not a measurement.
{"formula": "Ca2InAlF8", "space_group": "P2/m", "property": "effective masses", "method": {"name": "r²SCAN without spin–orbit coupling or phonons, as the bare bands' conductivity masses, averaged over each edge's carriers at 300 K", "program": "The DFT code and BoltzTraP2 26.3.1", "known_error": "In our tests against HSE06 with spin–orbit coupling, r²SCAN's mean masses were 8% off for the electrons of 12 semiconductors and 13% off for the holes of nine, which were mostly too light."}, "notes": ["A carrier's mass is the harmonic mean over directions.", "The distance to the next band is the least at one k-point, among the states within 0.1 eV of the edge.", "Coordinates of k are in the reciprocal axes of the conventional cell.", "The remaining notes are on the crystal's structure and ground state.", "The gap of a halide in r²SCAN is typically 25 to 35% too narrow, by our tests."], "values": {"electron_mass_mₑ": 0.84, "electron_masses_by_direction_mₑ": {"at 6° from the normal to the bc plane": 0.46, "at 6° from c": 0.93, "along b": 3.0}, "electron_density_of_states_mass_mₑ": 1.0, "effective_density_of_conduction_states_at_300_K_per_cm3": 2.6e+19, "conduction_bottom_at": "zone-boundary point k = (0.5, 0, 0)", "distance_to_the_next_conduction_band_eV": 2.48, "hole_mass_mₑ": 2.2, "hole_masses_by_direction_mₑ": {"at 3° from the normal to the ab plane": 1.4, "along b": 1.8, "at 3° from a": 12}, "hole_density_of_states_mass_mₑ": 3.6, "effective_density_of_valence_states_at_300_K_per_cm3": 1.7e+20, "valence_top_at": "zone-boundary point k = (0.5, 0.5, −0.5)", "distance_to_the_next_valence_band_eV": "over 3"}, "structure": {"cell": {"a": 4.91, "b": 7.286, "c": 4.988, "beta": 90.58}, "sites": [["Ca", "2i", 0, 0.2583, 0], ["In", "1g", 0.5, 0, 0.5], ["Al", "1h", 0.5, 0.5, 0.5], ["F", "2m", 0.2268, 0, 0.8987], ["F", "2n", 0.244, 0.5, 0.7773], ["F", "4o", 0.3043, 0.326, 0.3283]], "relaxed_in": "r²SCAN", "starting_structure": "a calculated one from the Alexandria database"}, "ground_state": {"method": "r²SCAN", "program": "dft", "energy_above_hull_meV_per_atom": 118, "magnetic_order": "none"}, "notes_on_the_results": {"notes": ["Holes, whose edge lies at the zone-boundary point k = (0.5, 0.5, −0.5): 1.36 mₑ at 3° from the normal to the ab plane, 1.81 along b and 12.3 at 3° from a, with a harmonic mean of 2.19. Their density-of-states mass, with all bands and valleys, is 3.60 mₑ. At the edge's own wavevector, the next band lies 3.94 eV lower. Among the states within 0.1 eV of the edge, that vertical distance falls to about 3.46 eV."]}, "run_times": {"this_property": ["r²SCAN single point with band energies, 5 runs (12 atoms, 60 k-points): from 7 s (bands at 93 k-points) to 14 s (bands at 320 k-points) on 16 vCPUs (AMD EPYC), summing to 56 s.", "BoltzTraP2, band interpolation and Boltzmann transport (12 atoms, 2 bands, 593 irreducible k-points): 7 s on 4 vCPUs (AMD EPYC).", "Together these used 15 vCPU-minutes."]}}